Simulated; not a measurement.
{"series": "On surfaces of Al₂O₃ that end in a halide, TiCl₄ hands one Cl to a metal atom, and leaves with one of the surface's halogen atoms", "what_changes": "the face or the site", "about": "These values are gathered from the members' own records, and the series may have further members that aren't given here. A pair of members is compared in the methods that have both. The methods disagree on it if two put it in opposite orders, each by more than any stated margin, and it's otherwise too close to tell if one is within that margin. Signs are counted likewise. A percentage is null where the mean size is within the margin. Agreement between methods doesn't show that they're right.", "quantities": [{"quantity": "the largest rise on the whole way from the reactants to the products, any desorption included, in eV", "methods_and_checks": ["A model of a step in thermal atomic layer etching. Materials and reagents are varied systematically, so this pair needn't be a known or workable etch. A star marks what is bound to the surface. Each gas is the one written molecule, though some would condense or form dimers, as those of Al and Ga do strongly. Plane-wave PAW DFT on slabs in the DFT code, with no zero-point terms. A learned potential proposed the structures, r²SCAN+rVV10 converged them, and any other method is a single point on those. This sort missed our check against the temperatures at which chlorosilanes begin to exchange Cl for F on fluoride powders, which tests only an order. Over 14 cases, the path's highest point over the free reagent in r²SCAN+rVV10 put 16 of 22 like pairs (73%) in the measured order, where the mark was 75% and chance gives 50%. No other reagent or sort of surface was tested. Si(CH₃)₄, which doesn't react, lay above SiCl₄ on 5 of the 5 fluorides that have both values, where the mark was 5 of 6. No single step's measured barrier was found. RPBE has no dispersion term, so can put a state that dispersion binds, as it does a large adsorbed molecule, far too high. The methods' agreement is therefore also counted without it. A search with twice the effort and another seed led DFT to a highest saddle or a product over 0.1 eV lower in 8 of 28 repeated cases (by up to 1.19 eV), and to another sort of outcome in 3. On bare oxides alone, it found a lower one in 4 of 7. "]}, {"quantity": "the saddle's energy from the gas, in eV", "methods_and_checks": ["A model of a step in thermal atomic layer etching. Materials and reagents are varied systematically, so this pair needn't be a known or workable etch. A star marks what is bound to the surface. Each gas is the one written molecule, though some would condense or form dimers, as those of Al and Ga do strongly. Plane-wave PAW DFT on slabs in the DFT code, with no zero-point terms. A learned potential proposed the structures, r²SCAN+rVV10 converged them, and any other method is a single point on those. This sort missed our check against the temperatures at which chlorosilanes begin to exchange Cl for F on fluoride powders, which tests only an order. Over 14 cases, the path's highest point over the free reagent in r²SCAN+rVV10 put 16 of 22 like pairs (73%) in the measured order, where the mark was 75% and chance gives 50%. No other reagent or sort of surface was tested. Si(CH₃)₄, which doesn't react, lay above SiCl₄ on 5 of the 5 fluorides that have both values, where the mark was 5 of 6. No single step's measured barrier was found. RPBE has no dispersion term, so can put a state that dispersion binds, as it does a large adsorbed molecule, far too high. The methods' agreement is therefore also counted without it. A search with twice the effort and another seed led DFT to a highest saddle or a product over 0.1 eV lower in 8 of 28 repeated cases (by up to 1.19 eV), and to another sort of outcome in 3. On bare oxides alone, it found a lower one in 4 of 7. "]}, {"quantity": "the adsorption energy, in eV", "methods_and_checks": ["A model of a step in thermal atomic layer etching. Materials and reagents are varied systematically, so this pair needn't be a known or workable etch. A star marks what is bound to the surface. Each gas is the one written molecule, though some would condense or form dimers, as those of Al and Ga do strongly. Plane-wave PAW DFT on slabs in the DFT code, with no zero-point terms. A learned potential proposed the structures, r²SCAN+rVV10 converged them, and any other method is a single point on those. This sort missed our check against the temperatures at which chlorosilanes begin to exchange Cl for F on fluoride powders, which tests only an order. Over 14 cases, the path's highest point over the free reagent in r²SCAN+rVV10 put 16 of 22 like pairs (73%) in the measured order, where the mark was 75% and chance gives 50%. No other reagent or sort of surface was tested. Si(CH₃)₄, which doesn't react, lay above SiCl₄ on 5 of the 5 fluorides that have both values, where the mark was 5 of 6. No single step's measured barrier was found. RPBE has no dispersion term, so can put a state that dispersion binds, as it does a large adsorbed molecule, far too high. The methods' agreement is therefore also counted without it. A search with twice the effort and another seed led DFT to a highest saddle or a product over 0.1 eV lower in 8 of 28 repeated cases (by up to 1.19 eV), and to another sort of outcome in 3. On bare oxides alone, it found a lower one in 4 of 7. "], "members": [{"member": "amorphous Al₂O₃ with 7.2 F per nm²", "note": "F* + TiCl₄ → Cl* + TiFCl₃. The gas is bound as an adduct, by its Ti to the surface's F. It's on the prepared surface, which can rebuild to a lower form. Its own record lists a doubt.", "r²SCAN+rVV10": -1.02, "HSE06-D3(BJ)": -0.9, "rev-vdW-DF2": -0.7, "RPBE": 0.48, "ωB97M-V": -1.02}, {"member": "fluorinated α-Al₂O₃(0001), with 10.2 F per nm²", "note": "F* + TiCl₄ → Cl* + TiFCl₃. The gas is bound as an adduct, by its Ti to the surface's F. A ligand has all but passed to the surface. It's on the prepared surface, which can rebuild to a lower form. Its own record lists a doubt.", "r²SCAN+rVV10": -0.86, "HSE06-D3(BJ)": -0.92, "rev-vdW-DF2": -0.63, "RPBE": 0.26, "ωB97M-V": -0.85}, {"member": "fluorinated α-Al₂O₃(0001), with 15.3 F per nm²", "note": "F* + TiCl₄ → Cl* + TiFCl₃. Its own record lists a doubt.", "r²SCAN+rVV10": -0.34, "HSE06-D3(BJ)": -0.5, "rev-vdW-DF2": -0.28, "RPBE": 0.19, "ωB97M-V": -0.37}], "agreement": {"margin": 0.03, "all methods but RPBE": {"on_each_member's_sign": {"agree": 3, "disagree": 0}, "on_each_pair's_order": {"agree": 2, "disagree": 0, "too_close_to_tell": 1}}, "all methods": {"on_each_member's_sign": {"agree": 0, "disagree": 3}, "on_each_pair's_order": {"agree": 0, "disagree": 3}}, "HSE06-D3(BJ) against r²SCAN+rVV10": {"on_each_member's_sign": {"agree": 3, "disagree": 0}, "on_each_pair's_order": {"agree": 2, "disagree": 0, "too_close_to_tell": 1}, "mean_difference": -0.0333, "mean_absolute_difference_as_percent_of_the_mean_size": 15.3, "mean_absolute_difference_in_changes_between_members_as_percent_of_their_mean_size": 41.2}, "rev-vdW-DF2 against r²SCAN+rVV10": {"on_each_member's_sign": {"agree": 3, "disagree": 0}, "on_each_pair's_order": {"agree": 3, "disagree": 0}, "mean_difference": 0.203, "mean_absolute_difference_as_percent_of_the_mean_size": 27.5, "mean_absolute_difference_in_changes_between_members_as_percent_of_their_mean_size": 38.2}, "ωB97M-V against r²SCAN+rVV10": {"on_each_member's_sign": {"agree": 3, "disagree": 0}, "on_each_pair's_order": {"agree": 3, "disagree": 0}, "mean_difference": -0.00667, "mean_absolute_difference_as_percent_of_the_mean_size": 1.8, "mean_absolute_difference_in_changes_between_members_as_percent_of_their_mean_size": 5.9}, "RPBE against r²SCAN+rVV10": {"on_each_member's_sign": {"agree": 0, "disagree": 3}, "on_each_pair's_order": {"agree": 0, "disagree": 3}, "mean_difference": 1.05, "mean_absolute_difference_as_percent_of_the_mean_size": 141.9, "mean_absolute_difference_in_changes_between_members_as_percent_of_their_mean_size": 142.6}}}, {"quantity": "the reaction energy, in eV", "methods_and_checks": ["A model of a step in thermal atomic layer etching. Materials and reagents are varied systematically, so this pair needn't be a known or workable etch. A star marks what is bound to the surface. Each gas is the one written molecule, though some would condense or form dimers, as those of Al and Ga do strongly. Plane-wave PAW DFT on slabs in the DFT code, with no zero-point terms. A learned potential proposed the structures, r²SCAN+rVV10 converged them, and any other method is a single point on those. This sort missed our check against the temperatures at which chlorosilanes begin to exchange Cl for F on fluoride powders, which tests only an order. Over 14 cases, the path's highest point over the free reagent in r²SCAN+rVV10 put 16 of 22 like pairs (73%) in the measured order, where the mark was 75% and chance gives 50%. No other reagent or sort of surface was tested. Si(CH₃)₄, which doesn't react, lay above SiCl₄ on 5 of the 5 fluorides that have both values, where the mark was 5 of 6. No single step's measured barrier was found. RPBE has no dispersion term, so can put a state that dispersion binds, as it does a large adsorbed molecule, far too high. The methods' agreement is therefore also counted without it. A search with twice the effort and another seed led DFT to a highest saddle or a product over 0.1 eV lower in 8 of 28 repeated cases (by up to 1.19 eV), and to another sort of outcome in 3. On bare oxides alone, it found a lower one in 4 of 7. "], "members": [{"member": "amorphous Al₂O₃ with 7.2 F per nm²", "note": "F* + TiCl₄ → Cl* + TiFCl₃. It's on the prepared surface, which can rebuild to a lower form. Its own record lists a doubt.", "r²SCAN+rVV10": 0.02, "HSE06-D3(BJ)": -0.02, "rev-vdW-DF2": 0.04, "RPBE": 0.04, "ωB97M-V": -0.03}, {"member": "fluorinated α-Al₂O₃(0001), with 10.2 F per nm²", "note": "F* + TiCl₄ → Cl* + TiFCl₃. It's on the prepared surface, which can rebuild to a lower form. Its own record lists a doubt.", "r²SCAN+rVV10": -0.01, "HSE06-D3(BJ)": -0.06, "rev-vdW-DF2": 0.0, "RPBE": 0.01, "ωB97M-V": -0.07}, {"member": "fluorinated α-Al₂O₃(0001), with 15.3 F per nm²", "note": "F* + TiCl₄ → Cl* + TiFCl₃. The surface after is in the lowest form that was found with the ligand on that atom, and not the path's own. Its own record lists a doubt.", "r²SCAN+rVV10": 0.93, "rev-vdW-DF2": 0.9, "RPBE": 1.05, "HSE06-D3(BJ)": 0.81, "ωB97M-V": 0.83}], "agreement": {"margin": 0.03, "all methods but RPBE": {"on_each_member's_sign": {"agree": 1, "disagree": 0, "too_close_to_tell": 2}, "on_each_pair's_order": {"agree": 2, "disagree": 0, "too_close_to_tell": 1}}, "all methods": {"on_each_member's_sign": {"agree": 1, "disagree": 0, "too_close_to_tell": 2}, "on_each_pair's_order": {"agree": 2, "disagree": 0, "too_close_to_tell": 1}}, "HSE06-D3(BJ) against r²SCAN+rVV10": {"on_each_member's_sign": {"agree": 1, "disagree": 0, "too_close_to_tell": 2}, "on_each_pair's_order": {"agree": 2, "disagree": 0, "too_close_to_tell": 1}, "mean_difference": -0.07, "mean_absolute_difference_as_percent_of_the_mean_size": 21.9, "mean_absolute_difference_in_changes_between_members_as_percent_of_their_mean_size": 8.5}, "rev-vdW-DF2 against r²SCAN+rVV10": {"on_each_member's_sign": {"agree": 1, "disagree": 0, "too_close_to_tell": 2}, "on_each_pair's_order": {"agree": 2, "disagree": 0, "too_close_to_tell": 1}, "mean_difference": 0.0, "mean_absolute_difference_as_percent_of_the_mean_size": 6.3, "mean_absolute_difference_in_changes_between_members_as_percent_of_their_mean_size": 5.3}, "ωB97M-V against r²SCAN+rVV10": {"on_each_member's_sign": {"agree": 1, "disagree": 0, "too_close_to_tell": 2}, "on_each_pair's_order": {"agree": 2, "disagree": 0, "too_close_to_tell": 1}, "mean_difference": -0.07, "mean_absolute_difference_as_percent_of_the_mean_size": 21.9, "mean_absolute_difference_in_changes_between_members_as_percent_of_their_mean_size": 5.3}, "RPBE against r²SCAN+rVV10": {"on_each_member's_sign": {"agree": 1, "disagree": 0, "too_close_to_tell": 2}, "on_each_pair's_order": {"agree": 2, "disagree": 0, "too_close_to_tell": 1}, "mean_difference": 0.0533, "mean_absolute_difference_as_percent_of_the_mean_size": 16.7, "mean_absolute_difference_in_changes_between_members_as_percent_of_their_mean_size": 10.6}}}]}